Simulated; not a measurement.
{"material": "amorphous Zr₈₈Y₁₂ oxynitride with 23% N", "nominal_atomic_percent": {"N": 14.61, "O": 48.9, "Y": 4.38, "Zr": 32.12}, "how_its_cells_were_made": "The learned potential PET-MAD-S 1.6 cooled 6 melts of about 98 atoms (starting temperature 3500 to 4200 K) at 92 to 270 K/ps, with its pressure corrected to DFT's, to 45% of their starting temperature, and then to 300 K in a few ps. VASP, in r²SCAN+rVV10 without spin, then relaxed each glass's atoms and volume at 0 K. Springs kept the hot anions from pairing. So fast a quench leaves more disorder than a real glass has, and the composition may really crystallise or unmix.", "cells": 6, "density": {"method": "The volume that VASP's r²SCAN+rVV10 gave after the learned potential's quench.", "known_error": "It was 4% from the measured density (root mean square) in 45 oxide glasses and dense films.", "g_per_cm3": 5.48}, "thermal_conductivity": {"method": "Calculated by the harmonic theory of Allen and Feldman, in r²SCAN+rVV10 without spin, by our plane-wave PAW DFT code. That relaxed each cell's atoms again at its volume, to 0.003 eV/Å, and found its force constants by perturbation theory, at 500 eV and Γ. They were interpolated to 4×4×4 wavevectors, with the long-ranged forces of the Born charges. A mode's diffusivity sums its couplings to the others by the heat flux, and we gave that sum's delta function a Gaussian's standard deviation of 1.1 to 1.2 meV, which is four spacings of the lower half of the modes. The modes have Bose–Einstein statistics, and the structure is frozen at every temperature. Anharmonicity, the long free paths of sound waves, any electrons' heat and a film's interfaces are left out.", "known_error": "It usually reads low, and it failed its check on films. For about 55 bulk oxide glasses at room temperature, it gave a median 0.8 of the measured value, and 0.65 to 1.1 for eight in ten. About a quarter of those were measured as diffusivities, which we multiplied by our own heat capacities. For 19 oxide and nitride films the median was 0.8 too, but that range was 0.5 to 1.6, and it predicted the changes between one laboratory's films no better than assuming none. In–Zn and In–Ga–Zn oxides read 0.45 to 0.75, and no oxide of Hf or Zr could be checked. Other temperatures are nearly unchecked, and the cold values can be much lower still, as Si₃N₄'s was at 100 K.", "numerical_tests": "In tests on three to fourteen oxide cells each, other k-points, a higher cutoff or HSE06 moved the value at 300 K by under 2%. Twice the atoms moved Al₂O₃'s by 2%, and SiO₂'s by −1 ± 8%. VASP's force constants, with our own sum, agreed within 3% in two cells.", "at_300_k_w_per_m_k": 1.0, "its_standard_error_over_the_cells": 0.01, "by_cell_at_300_k_w_per_m_k": {"1": 0.977, "2": 1.02, "3": 1.06, "4": 0.964, "5": 1.02, "6": 0.993}, "thermal_diffusivity_at_300_k_mm2_per_s": 0.414, "by_temperature_w_per_m_k": {"100 K": 0.495, "150 K": 0.698, "200 K": 0.839, "250 K": 0.937, "300 K": 1.0, "400 K": 1.09, "500 K": 1.13, "600 K": 1.16}}, "minimum_thermal_conductivity": {"method": "Cahill and Pohl's formula, for comparison, with the speeds of sound from Voigt's averages of VASP's r²SCAN+rVV10 elastic constants. For those a learned potential proposed how the ions follow a strain.", "known_error": "For about 75 oxides and nitrides, the value at 300 K was a median 1.0 times the measured one, and 0.7 to 1.6 for eight in ten. Such cells' Young's moduli average about a fifth under the measured ones, so the speeds are probably a tenth low.", "longitudinal_and_transverse_speeds_km_per_s": [6.0, 3.09], "at_300_k_w_per_m_k": 1.0, "at_high_temperature_w_per_m_k": 1.2}, "thermodynamics": {"method": "Our harmonic sums over the same r²SCAN+rVV10 modes of our DFT code, at constant volume.", "known_error": "They weren't checked against measurements. They leave out anharmonicity, expansion, the glass transition and the configurational entropy.", "heat_capacity_j_per_g_k": {"100 K": 0.172, "150 K": 0.271, "200 K": 0.347, "250 K": 0.402, "300 K": 0.442, "400 K": 0.492, "500 K": 0.52, "600 K": 0.536}, "vibrational_entropy_at_300_k_j_per_k_and_mole_of_atoms": 19.1, "zero_point_energy_mev_per_atom": 67.3}, "vibrations": {"method": "Our sums over the same harmonic r²SCAN+rVV10 modes and Allen–Feldman diffusivities of our DFT code, with the cells pooled. A participation ratio is 1 where all atoms share a mode's energy equally.", "known_error": "They weren't checked against measurements. In four cells of various glasses, VASP's wavenumbers agreed within about 5 cm⁻¹ (root mean square). So small a cell describes the lowest band poorly, and overstates a localised mode's participation ratio.", "columns": ["per cent of the modes", "their mean diffusivity in mm²/s", "per cent of the conductivity at 300 K", "their mean participation ratio at Γ", "per cent of the infrared intensity at Γ, by the Born charges of every cell"], "by_wavenumber_per_cm": {"0 to 50": [1.0, 1.425, 4.3, 0.16, 0.1], "50 to 100": [5.3, 0.694, 11.5, 0.3, 0.6], "100 to 150": [9.2, 0.541, 15.3, 0.31, 2.1], "150 to 200": [9.8, 0.497, 14.5, 0.35, 3.0], "200 to 250": [9.1, 0.437, 11.4, 0.4, 6.1], "250 to 300": [9.0, 0.371, 9.2, 0.42, 9.9], "300 to 350": [8.4, 0.321, 7.0, 0.43, 15.6], "350 to 400": [8.0, 0.327, 6.3, 0.39, 17.8], "400 to 450": [7.7, 0.323, 5.6, 0.36, 13.4], "450 to 500": [7.7, 0.304, 4.9, 0.34, 10.7], "500 to 550": [6.6, 0.278, 3.5, 0.32, 8.4], "550 to 600": [5.1, 0.25, 2.2, 0.29, 5.2], "600 to 650": [2.9, 0.246, 1.1, 0.28, 2.1], "650 to 700": [3.6, 0.302, 1.5, 0.27, 1.6], "700 to 750": [3.5, 0.261, 1.2, 0.21, 1.5], "750 to 800": [2.3, 0.162, 0.4, 0.11, 1.3], "800 to 850": [0.8, 0.123, 0.1, 0.05, 0.6], "850 to 900": [0.1, 0.015, 0.0, 0.02, 0.1]}}, "dielectric_response": {"method": "Perturbation theory in r²SCAN+rVV10 by our DFT code, on a shifted 2×2×2 mesh, with the ions' part from the harmonic modes at Γ. One soft mode can dominate that part in a cell, so these are medians over every cell.", "known_error": "These weren't themselves checked against measurements. In 356 oxide cells both constants were a median 2% above those of a method in VASP, whose static constant erred by about 25% against measured oxides. That one was 1.6 to 1.8 times too high for five of nine films with much La or Zr, and only 0.4 to 0.6 of the four highest measured constants, those of Nb₂O₅, SrTa₂O₆, LaLuO₃ and a bismuth borate.", "electronic_dielectric_constant": 5.38, "static_dielectric_constant": 24.8, "mean_born_charges_e": {"N": -3.28, "O": -2.68, "Y": 4.04, "Zr": 5.02}}, "notes_on_the_results": {"remarks": ["4 of the 6 melts showed Bragg peaks at first, and ended amorphous only when cooled again, faster."]}, "run_times": ["r²SCAN+rVV10 relaxation, perturbation theory with a field and Allen–Feldman sums in our DFT code, 6 runs (96 to 101 atoms): 530 to 698 s each on 16 vCPUs (AMD EPYC)."]}